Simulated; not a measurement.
{"step": "SiCl3I* → SiCl3* + I*", "face": "TaSi₂(10-12)", "about": "Part of a network of reactions for the thermal atomic layer deposition of TaSi2 on itself. The slab was cut from the crystal at rev-vdW-DF2's lattice (a = 4.800, c = 6.586 Å), and is 7.6 Å thick, with its lowest 52% of atoms held and Si outermost. In rev-vdW-DF2 it had the lowest surface energy of 24 endings of 6 low-index faces that aren't polar, each in its smallest cell, at chemical potentials midway between those of the film's equilibria with its two neighbouring solids. In rev-vdW-DF2's tests of this slab with Cl, CO and an adatom, a finer k-mesh than the energies' moved an energy of adsorption by up to 0.009 eV (0.6%), a wider cell (where the site was the same) by 0.01 eV (0.7%), and more held layers by 0.06 eV (3.8%), where the percentages are of those energies' mean size.", "method": "Plane-wave PAW DFT in our DFT code. rev-vdW-DF2 made the structures and vibrations, from starts that learned potentials proposed, and r²SCAN+rVV10, optB88-vdW and RPBE are single points on those structures. optB88-vdW is close kin to rev-vdW-DF2, so their agreement shows little, and RPBE has no dispersion, so it binds large fragments too weakly. A star marks what is adsorbed. Each fragment is alone in its cell on a clean face, where a film that grows is crowded and rough. Energies are electronic, with no zero-point energy unless they say so. The slab is Ta27Si60, with its lowest 45 atoms held, in a cell of 1.53 nm² by 27.5 Å, with a dipole correction. Its k-mesh is 2×2 shifted for structures and 3×3 shifted for energies, which are extrapolated from a Gaussian smearing of 0.2 eV. Each energy had a search for lower electronic states. rev-vdW-DF2's also tested for a magnet, and the other methods have spin only where it found one. Wavenumbers are with the slab held still, so by the reduced mass the stretch of a bond to one of its atoms is too low, by up to about half where that atom is much the lighter. Reactants and products are each at their lowest found, and apart, from runs that aren't among those timed here. For a metal complex that any cycle doses, a whole silane, H2, O2, O3 and N2O, that is only among the forms in which it lands from the gas. Free molecules and solids were relaxed in rev-vdW-DF2 too, in cells and meshes of their own, and each method has one cutoff for them and the slab. Atoms count as bonded within 1.22 times the sum of their covalent radii plus 0.1 Å, and hollows of different stacking aren't told apart.", "search": "The learned potential PET-MAD began 18 scans and 40 guesses with the bonds half made, and refined the lowest, which it also tried at 24 other places. Another learned potential climbed from 32 copies of the lowest tops. DFT tried 4 of the lowest paths, and a lower one may exist. Moves between sites and conformers are taken to be faster than the step. One calculator jumped between all these structures, which is the likely cause of any warning on its trajectory's energy.", "known_errors": ["Against 15 barriers of small molecules on Ru, Rh, Ir and NiAl, derived from measurements (three are those of functionals that match molecular beams, one of them RPBE), the mean absolute error was 0.41 eV (46% of the mean size) in rev-vdW-DF2, 0.50 (55%) in r²SCAN+rVV10, 0.35 (39%) in optB88-vdW and 0.16 (18%) in RPBE. On average rev-vdW-DF2 put the 7 from the gas 0.56 eV (77%) too low, the 5 splittings on the surface 0.29 eV (31%) too low and the 3 recombinations 0.28 eV (22%) too high. In rev-vdW-DF2, 29 differences between them of over 0.2 eV (0.87 on average) were 58% off, and 86% had the right sign. So rev-vdW-DF2 missed our pass mark (0.2 eV and 25%, with differences under 50% off and 85% right in sign). RPBE met it. Trends between faces are barely tested. No measured case had a halogen, a precursor or a large ligand, or was on Mo or a silicide.", "A random 162 steps were searched again on PET-MAD alone, about three times as hard and from another seed. In rev-vdW-DF2 its top was over 0.1 eV lower (about 14% of a typical barrier) in 24, and that much higher in 11. Only 10 of the lower ones were converged saddles that lead to the products, and those were at most 0.5 eV lower.", "As a test of the program alone, VASP made r²SCAN+rVV10 single points on the same structures for 1099 steps of smaller fragments without spin. Its barriers differed from our DFT code's by a mean 0.004 eV (0.6% of their mean size), and by at most 0.03."], "outcome": "The top is a saddle that was converged on DFT's forces, with a negative curvature along its mode. DFT relaxations from its two sides gave the structures before and after it. Those could stop at 0.05 eV/Å, so either may be a shelf and no true minimum.", "top_above_the_reactants_eV": {"rev-vdW-DF2": 0.23, "r²SCAN+rVV10": 0.33, "optB88-vdW": 0.3, "RPBE": 0.43, "range": "0.20 eV, 62% of their mean size (0.10 eV without RPBE)"}, "top_above_the_free_molecule_eV": {"rev-vdW-DF2": -0.26, "r²SCAN+rVV10": -0.17, "optB88-vdW": -0.31, "RPBE": 0.69, "range": "1.00 eV, 280% of their mean size (0.14 eV without RPBE)", "signs": "differ, but only by RPBE's"}, "reaction_energy_eV": {"rev-vdW-DF2": -1.45, "r²SCAN+rVV10": -1.44, "optB88-vdW": -1.37, "RPBE": -0.82, "range": "0.63 eV, 50% of their mean size (0.08 eV without RPBE)", "signs": "agree"}, "rates": {"about": "By transition-state theory, at kT/h over the highest in free energy of the top and the two sides, with no tunnelling, diffusion or count of equivalent paths. Where two fragments meet, a constant is per site, and is to be multiplied by both coverages. The adsorbate's atoms vibrate harmonically on a rigid slab, with imaginary modes and those under 50 cm⁻¹ raised to that, which understates the entropy of what is loosely bound.", "°C": [200, 300, 400], "forward": {"rev-vdW-DF2_zero_point_change_to_the_top_eV": -0.03, "rev-vdW-DF2_prefactor_over_the_top_at_300_°C_per_s": "3.7e+12", "log10_rate_constant_per_s": {"rev-vdW-DF2": [10.4, 10.8, 11.1], "r²SCAN+rVV10": [9.3, 9.9, 10.3], "optB88-vdW": [9.6, 10.2, 10.6], "RPBE": [8.2, 9.0, 9.6], "range": [2.2, 1.8, 1.5], "range_without_RPBE": [1.1, 0.9, 0.8]}}, "backward": {"rev-vdW-DF2_zero_point_change_to_the_top_eV": -0.01, "rev-vdW-DF2_prefactor_over_the_top_at_300_°C_per_s": "7.4e+12", "log10_rate_constant_per_s": {"rev-vdW-DF2": [-5.0, -1.8, 0.4], "r²SCAN+rVV10": [-6.0, -2.7, -0.3], "optB88-vdW": [-4.8, -1.7, 0.5], "RPBE": [-0.4, 1.9, 3.6], "range": [5.6, 4.6, 3.9], "range_without_RPBE": [1.2, 1.0, 0.8]}}, "from_the_gas": {"about": "Of an ideal gas that is trapped at every collision, and then either leaves or takes this step, on 15 sites a nm².", "collisions_per_site_and_s_at_10_Pa": [5000.0, 4500.0, 4200.0], "log10_chance_per_collision": {"rev-vdW-DF2": [-1.8, -2.1, -2.3], "r²SCAN+rVV10": [-2.8, -2.9, -3.0], "optB88-vdW": [-1.3, -1.7, -1.9], "RPBE": [-11.9, -10.5, -9.4], "range": [10.6, 8.8, 7.5], "range_without_RPBE": [1.5, 1.2, 1.1]}}}, "in_rev-vdW-DF2": {"apart": {"SiCl3I*": "no bond to the slab", "SiCl3*": "Si to 1 Ta", "I*": "I to 1 Si and 2 Ta"}, "along_the_path": {"before": {"eV_against_the_top_on_the_structures_mesh": -0.21, "parting_Si2–I5_Å": 2.53, "bonded": "I to 1 Ta"}, "top": {"eV_against_the_top_on_the_structures_mesh": 0.0, "parting_Si2–I5_Å": 2.75, "bonded": "I to 1 Si and 1 Ta"}, "after": {"eV_against_the_top_on_the_structures_mesh": -1.37, "parting_Si2–I5_Å": 3.86, "bonded": "Cl to 1 Ta; Si to 1 Si; I to 1 Si and 1 Ta"}}, "at_the_top": {"bonds_to_the_slab_Å": {"I5–Ta(s)": [2.87], "I5–Si(s)": [2.97]}, "own_bonds_Å": {"Cl1–Si2": 2.08, "Si2–Cl3": 2.08, "Si2–Cl4": 2.08, "Si2–I5": 2.75}, "bader_charge_e": -0.31, "bader_charges_e": {"Cl1": -0.72, "Si2": 2.1, "Cl3": -0.73, "Cl4": -0.72, "I5": -0.24}, "work_function_eV": {"clean": 4.94, "with_it": 5.18}, "d_band_centre_of_the_bonded_atoms_when_clean_eV": 0.62, "largest_move_of_a_slab_atom_Å": 0.14, "wavenumbers_cm-1": "66i 12 31 38 50 64 84 91 125 141 176 240 426 503 529", "structure_Å": "Cl1 0.00 0.00 3.20; Si2 -0.02 -2.08 3.20; Cl3 1.90 -2.84 3.07; Cl4 -0.67 -2.54 5.12; I5 -1.75 -3.85 1.98; Ta(s) -0.86 -4.17 -0.73; Si(s) -3.21 -5.44 -0.06"}}, "notes": ["SiCl3I* is taken as it lands from the gas, with no full bond from its Si to the slab. A form with one may be much lower, and may be the one in which it lands on another face.", "In RPBE the reactant lies above the free molecule at this structure, so that method's rates here mean little."], "notes_on_the_results": {"doubts": ["I* moves an atom of the slab by 1.39 Å, so it doesn't simply lie on the face as that was cut."]}, "run_times": ["a search for a fragment's poses with the learned potential PET-MAD (92 atoms): 588 s on 16 vCPUs (AMD EPYC).", "a search for a step's saddles with the learned potential PET-MAD (92 atoms): 1,778 s on 16 vCPUs (AMD EPYC).", "rev-vdW-DF2 search for a saddle and its ends in our DFT code, with the learned potential PET-MAD choosing the steps, 2 runs (92 atoms): 934 to 1,626 s each on 16 vCPUs (AMD EPYC).", "rev-vdW-DF2 relaxation of a slab in our DFT code (87 atoms): 36 s on 16 vCPUs (AMD EPYC).", "rev-vdW-DF2 single point on a slab in our DFT code, with a search for lower electronic states, 3 runs (87 to 92 atoms): 43 to 578 s each on 16 vCPUs (AMD EPYC).", "r²SCAN+rVV10 single point on a slab in our DFT code, with a search for lower electronic states, 2 runs (87 to 92 atoms): 309 to 379 s each on 16 vCPUs (AMD EPYC).", "optB88-vdW single point on a slab in our DFT code, with a search for lower electronic states, 2 runs (87 to 92 atoms): 71 to 106 s each on 16 vCPUs (AMD EPYC).", "RPBE single point on a slab in our DFT code, with a search for lower electronic states, 2 runs (87 to 92 atoms): 67 to 100 s each on 16 vCPUs (AMD EPYC).", "searches for saddles and their ends with a learned potential, and not DFT (92 atoms): 30 s on one shared H100.", "rev-vdW-DF2 force constants of an adsorbate by finite differences in our DFT code (92 atoms): 1,089 s on 16 vCPUs (AMD EPYC)."]}